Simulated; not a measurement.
{"formula": "AgGa4Bi", "space_group": "C2/m", "property": "Bader charges", "method": {"name": "r²SCAN, with Bader's analysis of the density", "program": "our DFT code", "known_error": "In our tests on over 100 crystals, our DFT code's and VASP's mean charges of an element differed by 0.01 e in the median, and by about 0.3 e at most, in perchlorates, where our DFT code's match a calculation with all the electrons."}, "notes": ["Sites are numbered by element in the order of the structure's list, and are given only where an element's atoms differ by 0.05 e or more.", "A Bader charge is not an oxidation state: in a salt it's usually smaller, and in an alloy it also counts how the atoms share the space.", "Our own script averages the atoms' charges, and gives any maximum of the density on a bond between two like atoms of a non-metal or metalloid to those atoms.", "Electrons between the atoms, as in an electride, count as an atom's unless the density has a maximum there.", "The values leave out spin–orbit coupling."], "values": {"mean_charges_e": {"Ag": -0.24, "Ga": 0.07, "Bi": -0.02}, "charges_of_unlike_sites_e": {"Ga1": 0.01, "Ga2": 0.13, "Ga3": 0.07}, "mean_basin_volumes_Å3": {"Ag": 19.9, "Ga": 19.1, "Bi": 30.6}}, "structure": {"cell": {"a": 12.766, "b": 6.354, "c": 6.506, "beta": 106.28}, "sites": [["Ag", "4i", 0.0784, 0, 0.3683], ["Ga", "4g", 0, 0.2472, 0], ["Ga", "4i", 0.208, 0, 0.1185], ["Ga", "8j", 0.0878, 0.2997, 0.6903], ["Bi", "4i", 0.273, 0, 0.7365]], "relaxed_in": "r²SCAN", "starting_structure": "a calculated one from the Alexandria database"}, "ground_state": {"method": "r²SCAN", "program": "our DFT code", "energy_above_hull_meV_per_atom": 116, "magnetic_order": "none"}, "run_times": {"this_property": ["Our DFT code, r²SCAN single point with Bader charges (12 atoms, 384 k-points): 15 s on 16 vCPUs (AMD EPYC)."]}}